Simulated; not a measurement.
{"property": "capture of carriers at a defect's level", "host": "silicon", "formula": "Si", "space_group": "Fd-3m", "defect": "B on a site of Si next to Te on a site of Si", "symbol": "B_Si–Te_Si", "level": "(+1/0)", "series": ["Capture at the levels of B_Si–Te_Si in silicon", "Capture at the (+1/0) level of B_Si in silicon, alone and with a neighbouring defect", "Capture at the (+1/0) level of Te_Si in silicon, alone and with a neighbouring defect"], "method": "Every value is calculated by DFT, and not measured, in our plane-wave PAW DFT code. Each is under its method's name: the screened hybrid HSE06; DD-r²SCAN, which is r²SCAN with a share of 1/ε∞ = 0.089 of unscreened exact exchange; the middle-range hybrid HISS; or plain r²SCAN, whose gap is too narrow. The cell has 216 sites, on r²SCAN's lattice, with a shifted 2×2×2 k-mesh and smooth cutoffs centred on 300 eV (HSE06, DD-r²SCAN, HISS and r²SCAN). Each charge's start came from a search of many sites, shapes and spins in r²SCAN and HSE06, on an earlier build. HSE06 relaxed those starts. To find two states that a downhill path joins, one charge's structure is then given the other charge and relaxed. Each method relaxed both states at those spins, and followed each along the line through the minima, with closed shells kept unpolarised. Lower electronic states were searched for at both minima's structures, and not at the other points. The points take a looser SCF tolerance than the default, which moved a test's energy by under 0.2 meV. Where the carrier leaves its orbital on the defect, the difference of the two curves is extended as a straight line. Levels have Kumagai and Oba's correction (Phys. Rev. B 89, 195205), and count from that method's own band edges. Cross-sections follow Alkauskas, Yan and Van de Walle (Phys. Rev. B 90, 075202), on each method's anharmonic curves. All take HSE06's electron–phonon coupling with the bands within 26 meV of the edge, uncorrected for the cell's charge, and a point charge's Sommerfeld factor at HSE06's harmonic mean mass. That analysis is by our own code. There is no spin–orbit coupling, dispersion term, vibrational entropy or narrowing of the gap by vibrations.", "lab_check": {"result": "This kind missed most of the marks that were set before it was compared with measurements. Only its levels passed. The figures are HSE06's, mostly for Si, Ge and GaN, and no gate oxide or silicon nitride was checked.", "levels": "Passed in HSE06 and DD-r²SCAN, and missed in the other two. 55 of 57 were found, and missed by 0.13 eV on average (10% of the gap), and by up to 0.67. DD-r²SCAN's missed by 0.13, HISS's by 0.18 and r²SCAN's by 0.28. Differences within a host missed by 0.14 eV, which is 90% of their mean size, though those over 0.2 eV had the right sign in 93% of pairs. The only three in oxides (Ga₂O₃ and ZnO) were all about 0.4 eV too shallow (34 to 71% of their depth). HSE06's gaps of GaN and AlN are 8% too narrow, and the other hybrids' 5 to 16% too wide. Oxides' gaps may be further off.", "relaxation_energies": "Missed. 20 were too large by 0.17 eV on average (53% of the measured mean), as an offset and not a factor, and the other hybrids' were larger still. In GaN about 0.07 eV of that comes from how the measured ones are defined. Changes within a host were good to 28%, and those over 0.1 eV had the right sign in 96% of pairs. Ten phonon energies were 37% too low, largely as they leave out the ions beyond the cell.", "light": "Missed. All 16 energies were too low, by 0.45 eV on average (17%; DD-r²SCAN's missed by 12% and HISS's by 11%) and by up to 1.3 in ZnO, though changes over 0.2 eV within a host all had the right sign. Ten widths in GaN were within 11% on average, but their order was unreliable.", "cross_sections": "Missed badly. 30 of 44 got a value. The 16 that release under three times their relaxation energy were off by a median factor of 10, and by up to 10⁵. The other 14 were off by a median factor of about 6,000, and by up to 10¹⁰ or more, nearly all too low, as were all 7 at attractive centres.", "barriers": "Missed. The cross-sections' own had a value for only 11, which missed by 0.02 eV on average, or as much as their size. Of the 16 classical barriers on the curves, 8 were under 0.1 eV, and the rest were 0.12 to 2.3 eV. So a high barrier or a small cross-section here doesn't show that the real capture is slow."}, "known_error": "A random sample, of 69 levels of 25 defects, was repeated in HSE06 in a cell about twice as large, at one k-point. In gaps over 2 eV the levels moved by 0.3% of the gap on average, the relaxation energies by 1.5% of their mean and the barriers by 5% of theirs. In narrower gaps those were 1.3%, 7% and 27%, the last mostly in a few cases. Cross-sections typically moved under twofold, but at worst by over 10⁵ (in Ge). By the later, fuller set of those repeats, about one in nine distances between the minima, and one in seven Huang–Rhys factors, moved by 10% or more. Searching 26 crossings in all coordinates changed their barriers by about 20% of their mean, and lowered 5 by over 0.1 eV. In a small cell, VASP's HSE06 repeated 172 sums of the two relaxation energies to 0.3% of their mean in the wider gaps, and to 0.5% in the narrower. In one more it ended in another electronic state, and was 55% higher. A barrier that rests on an extended curve is rough. Searching 61 defects again, with three times the random moves, found a lower state at 7 of their 183 stable charges (4%).", "definitions": "Q is the mass-weighted distance along the straight line from the higher charge's minimum (x = 0) to the lower's (x = 1). A charge's relaxation energy is its energy at the other's structure above its own minimum. Its phonon energy is from the cell's curvature along Q about that minimum, and its Huang–Rhys factor counts the phonons in its relaxation. A barrier on the curves is the least classical energy at which the two states meet, with the carrier at its band's edge. Tunnelling or a crossing off the line can make a real activation energy far lower, and a repulsive centre's field adds to it. Marcus's is (released − λ)²/4λ, for the mean relaxation energy λ, where the two are within twofold. A capture is inverted if it releases more than the final charge's relaxation energy. Light's energies are vertical ones, between the level and that band's edge. They're given where they lie in the gap and both charges keep the carrier on the defect, and don't show that it glows. A width is at half height, for a Gaussian. It takes one vibration along the line for all those in the cell, and so is narrower than they would give wherever soft and stiff ones both take part. A cross-section is for direct capture by many phonons alone, into one final structure, and is the coefficient over √(3kT/m), with the density-of-states mass. It leaves out capture through excited or hydrogen-like states, other vibrations, Auger capture and light, so a real one can be far larger. The carrier is taken to be in its band, though many oxides trap holes by themselves. A host's atom between the sites, with an empty site beside it, has sometimes just swung aside by about 1 Å, with its bonds whole. A small v is a vacancy.", "notes_with_values_in_HSE06_unless_they_name_another_method": ["Some of these results are doubtful; see the notes after them."], "band_gap_eV": {"HSE06": 1.14, "DD-r²SCAN": 1.15, "HISS": 1.42, "r²SCAN": 0.77}, "level_above_valence_band_eV": {"HSE06": 1.04, "DD-r²SCAN": 0.99, "HISS": 1.34, "r²SCAN": 0.69}, "distance_between_the_minima_u½Å": {"HSE06": 0.36, "DD-r²SCAN": 0.39, "HISS": 0.34, "r²SCAN": 0.34}, "longest_move_of_an_atom_Å": {"HSE06": 0.03, "DD-r²SCAN": 0.03, "HISS": 0.03, "r²SCAN": 0.03}, "states": [{"charge": 1, "net_spin_μB": 0, "structure_in_HSE06": "One B lies on a 4-fold site of Si, with 3 Si at 2.08 Å and 1 Te at 2.38 Å. One Te lies on a 4-fold site of Si, with 1 B at 2.38 Å and 3 Si at 2.63 Å. Those two atoms are 2.38 Å apart.", "relaxation_energy_eV": {"HSE06": 0.02, "DD-r²SCAN": 0.03, "HISS": 0.02, "r²SCAN": 0.02}, "phonon_energy_meV": {"HSE06": 38, "DD-r²SCAN": 38, "HISS": 39, "r²SCAN": 38}, "Huang_Rhys_factor": {"HSE06": 0.59, "DD-r²SCAN": 0.69, "HISS": 0.55, "r²SCAN": 0.52}}, {"charge": 0, "net_spin_μB": 1, "structure_in_HSE06": "One B lies on a 4-fold site of Si, with 3 Si at 2.07 Å and 1 Te at 2.40 Å. One Te lies on a 4-fold site of Si, with 1 B at 2.40 Å and 3 Si at 2.66 Å. Those two atoms are 2.40 Å apart.", "relaxation_energy_eV": {"HSE06": 0.02, "DD-r²SCAN": 0.02, "HISS": 0.02, "r²SCAN": 0.02}, "phonon_energy_meV": {"HSE06": 36, "DD-r²SCAN": 36, "HISS": 37, "r²SCAN": 36}, "Huang_Rhys_factor": {"HSE06": 0.57, "DD-r²SCAN": 0.67, "HISS": 0.52, "r²SCAN": 0.5}}], "electron_capture": {"reaction": "B_Si–Te_Si(+1) + e⁻ → B_Si–Te_Si(0)", "centre": "attractive", "energy_released_eV": {"HSE06": 0.09, "DD-r²SCAN": 0.16, "HISS": 0.08, "r²SCAN": 0.08}, "barrier_rests_on_an_extended_curve_in": "DD-r²SCAN and HISS", "barrier_on_the_curves_eV": {"HSE06": 0.1, "DD-r²SCAN": "0.2 to 0.4, by where the extension begins", "HISS": 0.06, "r²SCAN": 0.08}, "Marcus's_barrier_eV": {"HSE06": 0.06, "DD-r²SCAN": 0.18, "HISS": 0.04, "r²SCAN": 0.05}, "emitted_light_eV": {"HSE06": 0.07, "DD-r²SCAN": 0.14, "HISS": 0.06, "r²SCAN": 0.06}, "its_width_at_0_K_eV": {"DD-r²SCAN": 0.07}, "absorbed_light_that_frees_the_carrier_eV": {"HSE06": 0.12, "DD-r²SCAN": 0.19, "HISS": 0.1, "r²SCAN": 0.1}, "doubts_on_the_cross_section": "In HSE06 the capture releases over three times its relaxation energy, where one vibration gives far too little, and other routes usually take over.", "direct_multiphonon_cross_section_at_300_K_cm²": {"HSE06": 2.2e-14, "HISS": 2.4e-14, "r²SCAN": 2.6e-14}, "its_range_among_the_hybrids_in_decades": 0.0, "in_HSE06": {"coupling_eV_per_u½Å": 0.055, "coupling_taken_at": "B_Si–Te_Si(+1)", "Sommerfeld_factor_at_300_K": 7.4, "coefficient_at_300_K_cm³_per_s": 4.6e-07, "cross_section_cm²": {"150 K": 3.4e-14, "450 K": 1.9e-14}, "its_activation_energy_near_300_K_eV": -0.01}}, "hole_capture": {"reaction": "B_Si–Te_Si(0) + h⁺ → B_Si–Te_Si(+1)", "centre": "neutral", "energy_released_eV": {"HSE06": 1.04, "DD-r²SCAN": 0.99, "HISS": 1.34, "r²SCAN": 0.69}, "barrier_on_the_curves_eV": {"HSE06": "over 2.5", "DD-r²SCAN": "over 2.5", "HISS": "over 2.5", "r²SCAN": "over 2.5"}, "Marcus's_barrier_eV": {"HSE06": "over 2.5", "DD-r²SCAN": "over 2.5", "HISS": "over 2.5", "r²SCAN": "over 2.5"}, "emitted_light_eV": {"HSE06": 1.02, "DD-r²SCAN": 0.96, "HISS": 1.32, "r²SCAN": 0.67}, "its_width_at_0_K_eV": {"HSE06": 0.07, "DD-r²SCAN": 0.08, "HISS": 0.07, "r²SCAN": 0.07}, "absorbed_light_that_frees_the_carrier_eV": {"HSE06": 1.06, "DD-r²SCAN": 1.01, "HISS": 1.36, "r²SCAN": 0.71}, "doubts_on_the_cross_section": "In HSE06 the capture releases over three times its relaxation energy, where one vibration gives far too little, and other routes usually take over.", "direct_multiphonon_cross_section_at_300_K_cm²": {"HSE06": "under 1e-24", "DD-r²SCAN": "under 1e-24", "HISS": "under 1e-24", "r²SCAN": "under 1e-24"}, "in_HSE06": {"coupling_eV_per_u½Å": 0.0014, "coupling_taken_at": "B_Si–Te_Si(+1)", "Sommerfeld_factor_at_300_K": 1.0}}, "agreement_between_methods": {"the_level_lies": {"in the gap's upper half": "HSE06, DD-r²SCAN, HISS and r²SCAN"}, "the_lower_barrier_on_the_curves_is": {"the electron's": "HSE06, HISS and r²SCAN"}, "the_electron's_capture_is": {"inverted": "HSE06, DD-r²SCAN, HISS and r²SCAN"}, "the_hole's_capture_is": {"inverted": "HSE06, DD-r²SCAN, HISS and r²SCAN"}, "range_of_λ_among_the_hybrids_as_percent_of_its_mean": 22}, "atoms_in_HSE06": {"orbital_that_takes_the_carrier": "By Löwdin's projections at x = 0.5 and one k-point, which can make like atoms differ, it has 8% on Si6 (mostly p), 8% on Si4 (mostly p), 8% on Si5 (mostly p) and 7% on Te1 (mostly s), and 27% on the half of the atoms that is furthest from the defect.", "bonds_and_near_distances_that_change_most_Å_from_+1_to_0": ["Si6–Te1 2.628 → 2.657", "Si4–Te1 2.628 → 2.656", "Si5–Te1 2.628 → 2.656", "B1–Te1 2.382 → 2.397", "Si8–Si6 2.354 → 2.343", "Si7–Si6 2.348 → 2.336"], "columns": "atom | place at x = 0, in Å from the defect's middle | move to x = 1, in Å | moments at x = 0 and 1, in μB", "nearest_atoms": ["B1 | -0.69 0.69 -0.69 | -0.01 0.01 -0.01 | 0.00 0.03", "Te1 | 0.69 -0.69 0.69 | 0.00 0.00 0.00 | 0.00 0.04", "Si1 | -1.81 1.81 0.65 | 0.00 0.00 -0.01 | 0.00 0.01", "Si2 | 0.65 1.81 -1.81 | -0.01 0.00 0.00 | 0.00 0.01", "Si3 | -1.81 -0.65 -1.81 | 0.00 0.01 0.00 | 0.00 0.01", "Si4 | 2.27 -2.27 -0.69 | 0.02 -0.02 -0.02 | 0.00 0.06", "Si5 | 2.27 0.69 2.27 | 0.02 0.02 0.02 | 0.00 0.06", "Si6 | -0.69 -2.27 2.27 | -0.02 -0.02 0.02 | 0.00 0.06", "Si7 | -1.96 -0.77 3.54 | 0.00 0.00 0.00 | 0.00 0.01", "Si8 | 0.83 -3.54 3.54 | -0.01 0.00 0.00 | 0.00 0.01"]}, "curves_in_HSE06": {"columns": "x | Q in u½Å | the cell's energy in eV above its own minimum, of B_Si–Te_Si(+1) | of B_Si–Te_Si(0). Brackets mark a point that the curve leaves out, as one charge's electrons are changing their state there or before it, and a dash one that wasn't obtained.", "points": ["-9.93 | -3.60 | 2.620 | –", "-7.44 | -2.70 | 1.416 | –", "-4.99 | -1.81 | 0.614 | (0.769)", "-2.48 | -0.90 | 0.146 | 0.252", "0.00 | 0.00 | 0.000 | 0.020", "0.50 | 0.18 | 0.006 | 0.005", "1.00 | 0.36 | 0.023 | 0.000", "3.62 | 1.31 | 0.287 | 0.137", "6.50 | 2.36 | 0.897 | 0.591", "9.54 | 3.46 | 1.860 | 1.388", "12.83 | 4.65 | 3.237 | 2.584"]}, "host_crystal": {"primitive_cell_Å": ["0.0000 2.7221 -2.7221", "-2.7221 -2.7221 0.0000", "0.0000 2.7221 2.7221"], "supercell_matrix": [[-3, -6, -3], [-3, 0, 3], [-3, 0, -3]], "nearest_image_Å": 16.3, "means_over_directions_in_HSE06": {"optical_permittivity": 11.22, "static_permittivity": 11.2}, "masses_of_one_band_and_valley_in_HSE06": {"electron": {"density_of_states": 0.32, "harmonic_mean": 0.26}, "hole": {"density_of_states": 0.57, "harmonic_mean": 0.22}}}, "notes_on_the_results": {"notes_with_values_in_HSE06_unless_they_name_another_method": ["In HSE06, DD-r²SCAN, HISS and r²SCAN the carrier's orbital reaches across much of the cell, so its values may depend on the cell's size."]}, "run_times": ["HSE06 relaxation and search for lower electronic states in our DFT code, 3 runs (216 atoms): 28 to 38 s each on one H100.", "HSE06 in our DFT code: both charges' relaxations, the points of both curves, and the searches for lower electronic states (216 atoms): 236 s on one H100.", "HSE06 relaxation of the perfect supercell, and band edges in the primitive cell, in our DFT code (216 atoms): 23 s on one H200.", "HSE06 electron–phonon couplings with the band edges in our DFT code (216 atoms): 256 s on one H100.", "DD-r²SCAN in our DFT code: both charges' relaxations, the points of both curves, and the searches for lower electronic states (216 atoms): 413 s on one H100.", "DD-r²SCAN relaxation of the perfect supercell, and band edges in the primitive cell, in our DFT code (216 atoms): 19 s on one H200.", "HISS in our DFT code: both charges' relaxations, the points of both curves, and the searches for lower electronic states (216 atoms): 247 s on one H100.", "HISS relaxation of the perfect supercell, and band edges in the primitive cell, in our DFT code (216 atoms): 29 s on one H100.", "r²SCAN in our DFT code: both charges' relaxations, the points of both curves, and the searches for lower electronic states (216 atoms): 1,717 s on 32 vCPUs (AMD EPYC 9755).", "r²SCAN relaxation of the perfect supercell, and band edges in the primitive cell, in our DFT code (216 atoms): 36 s on 32 vCPUs (AMD EPYC)."]}